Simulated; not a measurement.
{"formula": "ZnS", "space_group": "F-43m", "property": "band gap's change with temperature", "method": {"name": "the non-adiabatic theory of Allen, Heine and Cardona, with r²SCAN's electrons and harmonic phonons from displaced atoms in a supercell, and a learned potential's thermal expansion", "program": "VASP 6.6.1, with our DFT code for the Born charges, the electronic permittivity and the expansion's effect on the gap; UPET 0.3.1 for the learned potentials; phonopy 4.13.0 to test the phonons; and our own scripts for the force constants, the longest polar waves, Fröhlich's estimate and the expansion", "known_error": "In our tests on tetrahedral group IV, III–V and II–VI semiconductors, 12 slopes near 300 K were typically 12% off measurement, mostly too gentle, and 15 zero-point shifts 40% off (most against the values in Miglio et al., arXiv:2011.12765), mostly too large in size, but other crystals may err far more: in LiH the method missed nearly all of the gap's measured fall from 0 to 300 K."}, "notes": ["Each shift, and each change of the cell, is from the static crystal, whose atoms are at rest. A band edge's shift is positive upward in energy. The edges' wave vectors are the ground state's, and a real or warm crystal may order its valleys otherwise. Excitons, spin–orbit coupling and the phonons' anharmonicity are left out.", "The thermal expansion is by the quasi-harmonic approximation to first order, in the learned potential PET-OMAD, on a structure that the potential relaxed and DFT didn't. Its strains are put on the cell that is given, and DFT gives their effect on the gap.", "Such potentials' expansions are typically 10 to 20% off measurement, and sometimes far more.", "The phonons were calculated in one supercell, of 54 atoms and with one wave vector for its electrons, and interpolated to a mesh of 30×30×30, with a correction for longer polar waves.", "A broadening of the levels by 20 meV leaves the polar phonons' part of the slope unsure by about 20%, and usually too steep.", "The interpolation has the atoms' dipoles but not their quadrupoles, which overstates the piezoelectric coupling to sound, and can steepen the gap's fall by a few hundredths of a meV/K.", "Fröhlich's binding, αħω, is what the field of the polar phonons alone would give a carrier at its band edge, and is only for comparison. Its mass is the square of the mean of √m over directions and over the edge's bands, a polar phonon's energy from the edge.", "The gap at 300 K is the ground state's gap plus the shift, so it has that gap's error.", "The remaining notes are on the crystal's structure and ground state.", "The gap in r²SCAN is typically 20 to 30% too narrow, by our tests."], "values": {"slope_at_300_K_meV_per_K": -0.54, "zero_point_shift_meV": -128, "shift_at_300_K_meV": -232, "change_from_0_to_300_K_meV": -104, "band_gap_at_300_K_in_r²SCAN_eV": 2.47, "by_vibrations_at_a_fixed_lattice": {"slope_at_300_K_meV_per_K": -0.45, "zero_point_shift_meV": -103, "shift_at_300_K_meV": -194}, "by_thermal_expansion": {"slope_at_300_K_meV_per_K": -0.09, "zero_point_shift_meV": -25, "shift_at_300_K_meV": -38}, "valence_edge_at_a_fixed_lattice": {"at": "Γ", "slope_at_300_K_meV_per_K": 0.19, "zero_point_shift_meV": 54, "shift_at_300_K_meV": 90}, "conduction_edge_at_a_fixed_lattice": {"at": "Γ", "slope_at_300_K_meV_per_K": -0.26, "zero_point_shift_meV": -49, "shift_at_300_K_meV": -104}, "frohlich_coupling": {"hole": 1.1, "electron": 0.55}, "frohlich_binding_meV": {"hole": 45, "electron": 23}, "frohlich_mass_m_e": {"hole": 0.76, "electron": 0.2}, "mean_electronic_permittivity": 5.4, "mean_static_permittivity": 8.7, "mean_polar_phonon_meV": 42, "mean_phonon_meV": 26, "rms_displacement_along_one_axis_pm": {"S": {"0 K": 5.0, "300 K": 9.5}, "Zn": {"0 K": 4.8, "300 K": 10.8}}, "volume_change_in_a_learned_potential_percent": {"0 K": 0.55, "300 K": 0.83}}, "measured": ["The measured band gap is 3.85 eV, at 19 K, taken here to be of the form with space group F-43m (quoted by Cardona et al., arXiv:0911.5022, 2009).", "The measured zero-point shift of the gap is −105 meV, from the gap's dependence on isotopic mass, by photoluminescence, on single crystals (Manjón et al., arXiv:cond-mat/0410257, 2004).", "Another published value of the zero-point shift of the gap is −78 meV, from extrapolating the gap's dependence on temperature (quoted by Miglio et al., arXiv:2011.12765, 2020).", "A measured gap includes the effects of vibrations and of spin–orbit coupling, which usually narrow it, and an optical one is lower again by the exciton's binding. Where the gap is indirect, a value that isn't said to be direct or indirect may be the lowest direct gap.", "Measured: band gap 3.8 eV (cubic, single crystal).", "Measured: band gap 3.7 eV (295 K, optical transmission).", "Measured: band gap 3.68 eV (cubic, 298 K).", "Measured: electronic permittivity 5.2 (sphalerite).", "Measured: electronic permittivity 5.14 (zincblende).", "Measured: static permittivity 8.9 (300 K, oscillator fit to infrared reflectivity).", "Measured: static permittivity 8.32 (sphalerite, single crystal, clamped (constant strain)).", "Measured: static permittivity 8.3 (β)."], "structure": {"cell": {"a": 5.39}, "sites": [["Zn", "4a", 0, 0, 0], ["S", "4c", 0.25, 0.25, 0.25]], "relaxed_in": "r²SCAN", "starting_structure": "a measured one from the Crystallography Open Database"}, "ground_state": {"method": "r²SCAN", "program": "our DFT code", "energy_above_hull_meV_per_atom": 0, "band_gap_eV": 2.7, "magnetic_order": "none"}, "notes_on_the_results": {"notes": ["A second learned potential, PET-MAD, gives its own expansion, likewise of a structure that it relaxed, which moves the gap by −25 meV at 0 K and −41 meV at 300 K, with a slope of −0.101 meV/K.", "Halving that mesh moves the shifts at 0 and 300 K by 11 and 1 meV, and the slope by 0.05 meV/K.", "In VASP's runs for the vibrations, the gap between the wave vectors of the ground state's edges is 2.71 eV before any shift."]}, "run_times": {"this_property": ["Our DFT code, r²SCAN single point, 8 runs (2 atoms): from 2 s to 5 s (both of those: 1,024 k-points) on 4 vCPUs, summing to 26 s.", "Our DFT code, r²SCAN DFPT permittivity and Born charges with their ground state (2 atoms, 7×7×7 k-mesh, 8×8×8 k-mesh for the field's response in a reduced basis): 44 s on 4 vCPUs (Intel Xeon).", "The learned potential PET-OMAD, relaxation, and quasi-harmonic phonons in supercells (2-atom unit cell): 19 s on 4 vCPUs (AMD EPYC).", "Our DFT code, r²SCAN single point with band energies, 7 runs (2 atoms, 6×6×6 k-mesh, bands at 32 k-points): 1 to 2 s each on 4 vCPUs (AMD EPYC), summing to 13 s.", "The learned potential PET-MAD, relaxation, and quasi-harmonic phonons in supercells (2-atom unit cell): 29 s on 4 vCPUs (AMD EPYC)."]}}